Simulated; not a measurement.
{"formula": "CaLa2Sn", "space_group": "P4/mmm", "property": "optical response and colour of a metal", "method": {"name": "r²SCAN", "program": "our DFT code", "known_error": "In our tests on 21 metals, its reflectance near 633 nm missed the measured one by 4 percentage points in the median, but by 19 to 28 in copper, TiN and AuAl₂, and in an earlier test by 38 in VN."}, "notes": ["The spectrum is that of independent particles, without local fields or spin–orbit coupling. The free electrons' damping isn't calculated, but taken as 0.1 eV. The transitions between bands are smeared by 0.1 eV, and their lifetimes, which would smooth peaks and dips, are left out.", "A reflectance is a flat surface's at normal incidence, and the colour is that of its mirror reflection in daylight. They and ε are means over polarisations. The film is free-standing and has that mean ε, and the sunlight is AM1.5G. The sphere is far smaller than the wavelength, and a value for a range is a mean over photon energy.", "r²SCAN misplaces the f levels of La, so the transitions from or to them are unreliable.", "The lowest plasmon is taken as the first energy at which ε₁ rises through zero with an ε₂ under 2, or under 5 if that zero is sharp. The strongest peak of energy loss can lie far higher. Over 8 eV ε₁ often grazes zero, so the plasmon can be many eV wide, and another zero could have counted. Its energy hasn't been tested against measurement."], "structure": {"cell": {"a": 5.018, "c": 5.102}, "sites": [["Ca", "1a", 0, 0, 0], ["La", "2e", 0, 0.5, 0.5], ["Sn", "1c", 0.5, 0.5, 0]], "relaxed_in": "r²SCAN", "starting_structure": "a calculated one from the Alexandria database"}, "values": {"unscreened_plasma_energy_of_free_electrons_eV": 3.53, "least_unscreened_plasma_energy_over_polarisations_eV": 2.73, "polarisation_of_plasmon_and_onset": "across c", "lowest_plasmon_eV": 11.71, "interband_onset_eV": null, "reflectance_percent": {"450 nm": 46, "550 nm": 50, "633 nm": 54, "650 nm": 55}, "permittivity_at_633_nm": {"ε1": -2.7, "ε2": 15}, "interband_ε2": {"0.5 eV": 55, "0.75 eV": 31, "1 eV": 29, "1.25 eV": 22, "1.5 eV": 21, "2 eV": 15, "3 eV": 11, "5 eV": 7.6}, "plasmonic_quality_−ε1/ε2_at_633_nm": 0.17, "colour_CIELAB": {"L*": 77, "a*": 1, "b*": 4, "C*": 4}, "sunlight_absorbed_by_an_opaque_piece_percent": 44, "daylight_through_a_10_nm_film_percent": 31, "width_of_hyperbolic_range_eV": 0.0, "absorption_of_a_small_sphere_in_water_um2_per_um3": {"400 to 700 nm": 20, "700 to 1350 nm": 6.2}, "mean_interband_ε2_from_800_to_2500_nm": 28}, "ground_state": {"method": "r²SCAN", "program": "our DFT code", "energy_above_hull_meV_per_atom": 82, "magnetic_order": "none"}, "repeats": [{"of": "a metal's optical spectrum", "report": ["Where the record gives no value, any figure that this repeat has for it isn't a value either.", "Optical spectrum by independent particles, in VASP with r²SCAN, on the structure that r²SCAN relaxed in our DFT code, without local fields or spin–orbit coupling. It takes from our DFT code what the highest bands add to ε₁. The free electrons' damping isn't calculated, but taken as 0.1 eV. VASP smears the transitions by 0.21 eV, against 0.1 in our DFT code, so more of the lowest ones' absorption can show at 0.5 eV.", "The free electrons' plasma energy is 3.51 eV (3.8 across c and 2.8 along c). The plasmon is given for light polarised across c, where the crystal conducts best. With the other transitions, the lowest plasmon lies at 11.73 eV, where that polarisation's ε₁ rises through zero and ε₂, with the free electrons' part, is 0.37.", "The transitions between bands give a mean ε₂ of 56 at 0.5 eV, 28 at 1 eV, 15 at 2 eV, 11 at 3 eV and 7.6 at 5 eV. For light polarised across c, their ε₂ is already over 1 at 0.3 eV, the lowest energy that is looked at, so no onset is given. A clear window, in which it stays under 1 just above the plasmon, is looked for only where the plasmon lies under 5 eV.", "At 633 nm (1.96 eV) the mean ε is −2.3 + 15i, so that −ε₁/ε₂ is 0.15, and a flat surface reflects 53%, as a mean over polarisations. By axis, ε is −4.3 + 15i across c and 1.5 + 17i along c. By axis it reflects 55% across c and 49% along c, a contrast of 6 points.", "It reflects 47% at 450 nm, 50% at 550 nm and 54% at 650 nm. In daylight that is a lightness L* of 76, with a* = 1 (red is positive and green negative) and b* = 4 (yellow is positive and blue negative), for a chroma of 4.", "An opaque piece absorbs 44% of sunlight (AM1.5G), and a free film 10 nm thick, with its ε averaged over directions, would pass 31% of daylight.", "A sphere of it in water, far smaller than the wavelength, has a cross-section for absorption, in μm² for each μm³, of 20 from 400 to 700 nm and 6.2 from 700 to 1350 nm, as means over photon energy. It has no strong, clear peak between 0.5 and 5 eV, but rises to 67 by 5 eV. The sphere's plasmon needs ε₁ near −3.5 and a small ε₂.", "From 800 to 2500 nm the transitions between bands give a mean ε₂ of 29. Within that range their ε₂ is 56 at 0.5 eV, 33 at 0.75 eV, 28 at 1 eV, 23 at 1.25 eV and 21 at 1.5 eV.", "From 0.72 eV to 3.02 eV, ε₁ is negative for one polarisation and positive for another, and that is the widest of several such stretches. But to count as hyperbolic it has to be larger in size than ε₂ in both, and no such range is 0.05 eV wide. Within that stretch it comes nearest at 1.54 eV, where ε is −7.5 + 22i across c and 5.1 + 17i along c.", "These values are from the mean of the spectra on several k-meshes, whose plasma energies are 3.5, 3.5 and 3.5 eV."]}], "notes_on_the_results": {"notes": ["The free electrons' plasma energy is 3.53 eV (3.9 across c and 2.7 along c). The plasmon is given for light polarised across c, where the crystal conducts best. With the transitions between bands, the lowest plasmon lies at 11.71 eV, where that polarisation's ε₁ rises through zero and ε₂, with the free electrons' part, is 0.34.", "For light polarised across c, the ε₂ of the transitions between bands is already over 1 at 0.3 eV, the lowest energy that is looked at, so no onset is given. A clear window, in which it stays under 1 just above the plasmon, is looked for only where the plasmon lies under 5 eV.", "At 633 nm, by axis, ε is −4.3 + 15i across c and 0.63 + 17i along c. Depending on the polarisation, it reflects 55% across c and 50% along c, a contrast of 5 points.", "The absorption of a small sphere of it in water has no strong, clear peak between 0.5 and 5 eV, but rises to 65 μm² per μm³ by 5 eV. The sphere's plasmon needs ε₁ near −3.5 and a small ε₂.", "From 1.17 eV to 2.42 eV, ε₁ is negative for one polarisation and positive for another, and that is the widest of several such stretches. But to count as hyperbolic it has to be larger in size than ε₂ in both, and no such range is 0.05 eV wide. Within that stretch it comes nearest at 1.50 eV, where ε is −9.3 + 24i across c and 6.6 + 17i along c."]}, "run_times": {"this_property": ["Our DFT code, r²SCAN single point with independent-particle optics (4 atoms, 432 k-points, 91 bands, k·p interpolation between the k-points): 58 s on 4 vCPUs (AMD EPYC)."]}}